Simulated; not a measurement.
{"formula": "V2O5", "space_group": "P2_1/m", "property": "self-trapping of a carrier as a small polaron", "of": {"carrier": "electron"}, "method": {"name": "r²SCAN+rVV10 supercell at one k-point, searched from several distortions in PBEsol, with the carrier's self-interaction avoided by taking its energy from an orbital of the distorted, neutral cell and its forces from a run with a twentieth of it, and corrected for the cell's size", "program": "VASP 6.6.1, with our DFT code for the permittivities, and pydefect 0.10.1 for the correction", "known_error": "In 34 cases in oxides and halides, of which only three were free holes, it agreed with measurement on whether a carrier traps itself."}, "notes": ["A starting distortion around a single atom was calculated for V, and for no other element.", "Only a few of the crystal's bonds and sites were distorted, so a trap elsewhere isn't ruled out.", "The remaining notes are on the crystal's structure and ground state.", "The measured crystal that matches it was made under high pressure, and may be only metastable at normal pressure.", "A real form can lie above another if it is made at high pressure or temperature. DFT can also misrank two forms, as r²SCAN puts rutile above anatase, and hcp Co above bcc.", "The gap in r²SCAN+rVV10 is typically 20 to 30% too narrow, by our tests."], "caution": "Some of these results are doubtful; see the notes after them.", "values": {"trapping_energy_eV": 0.0}, "structure": {"cell": {"a": 6.261, "b": 3.537, "c": 7.043, "beta": 90.46}, "sites": [["V", "2e", 0.1953, 0.25, 0.4002], ["V", "2e", 0.742, 0.25, 0.2181], ["O", "2e", 0.0369, 0.25, 0.1983], ["O", "2e", 0.261, 0.25, 0.6958], ["O", "2e", 0.4397, 0.25, 0.3242], ["O", "2e", 0.6765, 0.25, 0.0038], ["O", "2e", 0.8542, 0.25, 0.5325]], "relaxed_in": "r²SCAN+rVV10", "starting_structure": "a measured one from the Crystallography Open Database"}, "ground_state": {"method": "r²SCAN+rVV10", "program": "our DFT code", "energy_above_hull_meV_per_atom": 16, "magnetic_order": "none"}, "notes_on_the_results": {"notes": ["The supercell has 84 atoms, and its images lie 10.0 Å apart. In that cell, at one mean-value k-point, away from Γ, VASP relaxed three starting distortions with PBEsol, in which none bound the electron, and then the likeliest of them with r²SCAN+rVV10. In r²SCAN+rVV10, at that k-point, the undistorted cell's lowest empty orbital is 95% on V, counting only what lies within spheres about the atoms, which would miss much of it if it is s-like.", "No self-trapped electron was found. Held on a single V (one with 6 O neighbours), it costs 0.04 eV more than a free electron at the conduction-band bottom, and is on the verge of spreading out. So the trapping energy is given as 0, though that cost is within this method's error. A large polaron, wider than the cell, isn't ruled out.", "The remaining notes are on the crystal's structure and ground state.", "The crystal lies 16 meV per atom above another structure of this formula, one from our own calculations in space group P4/n."]}, "run_times": {"this_property": ["Our DFT code, r²SCAN single point, 2 runs (14 atoms): 8 s (60 k-points) and 17 s (252 k-points) on 4 vCPUs.", "Our DFT code, r²SCAN single point with band energies (14 atoms, 60 k-points, bands at 137 k-points): 7 s on 16 vCPUs (AMD EPYC).", "Our DFT code, r²SCAN single point with band energies, 3 runs (14 atoms, 60 k-points): from 6 s (bands at 10 k-points) to 11 s (bands at 65 k-points) on 4 vCPUs (AMD EPYC), summing to 26 s.", "Our DFT code, r²SCAN DFPT Γ-point phonons, permittivity and Born charges with their ground state (14 atoms, 96 k-points, further k-points of its own for the field's response): 23 s on 16 vCPUs (AMD EPYC).", "pydefect, finite-size charge corrections, 4 runs: 3 to 4 s each on 4 vCPUs (AMD EPYC), summing to 13 s."]}}